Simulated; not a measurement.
{"formula": "V2O3F3", "space_group": "P1", "property": "relaxed structure and formation energy", "method": {"name": "r²SCAN+U (U = 1 eV on V)", "program": "dft", "known_error": "On oxides and halides with a U in our tests, it missed measured formation enthalpies by 0.03 eV per atom and volumes by 1% on average. Its competing phases and elements may have used any of our builds. Put on one zero, their energies agreed within 0.13 meV per atom in nine of ten, but about one magnetic run in fifty ended in another state."}, "notes": ["The hull is built from a list of measured and predicted phases of these elements, in the same method. Most of those were relaxed by a learned potential and then loosely by DFT, which in a few left the potential's cell as it was.", "The energies of the metals with a U, and of O₂, F₂ and Cl₂, each have a shift that is fitted to measured formation enthalpies.", "In our tests on fluorides of Cr and Co, the method favoured the metal's higher valence by about 0.2 eV per metal atom, which bears on the energy above the hull.", "A label such as V1 counts that element's sites, in the structure's order.", "The formation energy is relative to V's fitted energy, O₂'s fitted energy and F₂'s fitted energy.", "Its gap is called direct or indirect in the zone of the magnetic cell, which is twice as large as the crystal's primitive cell and folds its bands.", "In our tests on six oxides and oxyhalides of Ti or V with one d electron, the gap in r²SCAN with a U was 0.1 to 0.7 eV too narrow in three, but about 0.8 too wide in the three whose measured gaps are only 0.1 to 0.2 eV.", "r²SCAN+U can choose the wrong magnetic order, or give one to a crystal that really has none.", "A U can give moments to a compound with one d electron that really has none, as it does the metal SrVO₃, and VO₂, whose ions really pair."], "caution": "Some of these results are doubtful; see the notes after them.", "structure": {"cell": {"a": 5.112, "b": 5.151, "c": 12.957, "alpha": 89.4, "beta": 89.26, "gamma": 60.25}, "sites": [["V", "1a", 0, 0, 0], ["V", "1a", 0.0303, 0.0216, 0.4881], ["V", "1a", 0.3292, 0.3132, 0.8236], ["V", "1a", 0.3659, 0.3732, 0.3281], ["V", "1a", 0.6517, 0.6842, 0.1527], ["V", "1a", 0.691, 0.619, 0.6607], ["O", "1a", 0.0478, 0.4267, 0.7404], ["O", "1a", 0.1102, 0.2222, 0.4104], ["O", "1a", 0.2647, 0.6493, 0.4095], ["O", "1a", 0.2671, 0.1059, 0.9051], ["O", "1a", 0.3722, 0.764, 0.0749], ["O", "1a", 0.4738, 0.5864, 0.7466], ["O", "1a", 0.5882, 0.4183, 0.2446], ["O", "1a", 0.7791, 0.3351, 0.5827], ["O", "1a", 0.7978, 0.9146, 0.0782], ["F", "1a", 0.021, 0.5672, 0.2464], ["F", "1a", 0.1126, 0.6734, 0.9042], ["F", "1a", 0.3676, 0.9195, 0.5803], ["F", "1a", 0.4407, -0.0047, 0.2493], ["F", "1a", 0.6201, 0.0132, 0.7441], ["F", "1a", 0.6764, 0.0777, 0.4111], ["F", "1a", 0.6854, 0.2639, 0.909], ["F", "1a", 0.9323, 0.7659, 0.578], ["F", "1a", 0.9535, 0.341, 0.0757]], "relaxed_in": "r²SCAN+U (U = 1 eV on V)", "before_relaxation": {"source": "a calculated one from the Materials Project", "space_group": "P1", "cell": {"a": 5.071, "b": 5.104, "c": 12.968, "alpha": 89.42, "beta": 89.18, "gamma": 60.33}, "sites": [["V", "1a", 0, 0, 0], ["V", "1a", 0.024, 0.0266, 0.489], ["V", "1a", 0.3264, 0.312, 0.8242], ["V", "1a", 0.3615, 0.3772, 0.3287], ["V", "1a", 0.6483, 0.6901, 0.1531], ["V", "1a", 0.685, 0.6218, 0.662], ["O", "1a", 0.0415, 0.4175, 0.7405], ["O", "1a", 0.0984, 0.2379, 0.4112], ["O", "1a", 0.2651, 0.6589, 0.411], ["O", "1a", 0.2675, 0.0954, 0.9064], ["O", "1a", 0.3604, 0.7648, 0.076], ["O", "1a", 0.4592, 0.5903, 0.7478], ["O", "1a", 0.5913, 0.4199, 0.2448], ["O", "1a", 0.7701, 0.3326, 0.5824], ["O", "1a", 0.7826, 0.9214, 0.0794], ["F", "1a", 0.014, 0.5846, 0.2469], ["F", "1a", 0.0962, 0.6713, 0.9054], ["F", "1a", 0.362, 0.9282, 0.5803], ["F", "1a", 0.4256, 0.0038, 0.2497], ["F", "1a", 0.6241, 0.008, 0.7441], ["F", "1a", 0.6735, 0.0746, 0.4116], ["F", "1a", 0.6793, 0.2698, 0.9095], ["F", "1a", 0.9343, 0.7591, 0.578], ["F", "1a", 0.9519, 0.3454, 0.0764]]}}, "values": {"formation_energy_eV_per_atom": -2.661, "energy_above_hull_meV_per_atom": 16, "band_gap_eV": 1.19, "gap_is_direct": false, "least_direct_gap_eV": 1.21, "density_g_per_cm3": 3.48, "volume_Å3_per_atom": 12.34, "magnetic_order": "antiferromagnetic", "kind_of_order_is_decided_in_this_method": true, "net_moment_μB_per_formula_unit": 0.0, "dimensions_of_bonding": 3, "is_polar": true, "nearest_neighbours_Å": {"V–O": 1.62, "V–F": 1.84}, "neighbours": {"V1": "3 O (1 at 1.64, 1 at 1.94 and 1 at 2.09 Å) and 3 F (1 at 1.92, 1 at 1.93 and 1 at 1.94 Å) [VO₃F₃ octahedron, uneven bonds, angles 82 to 98°]", "V2 and V5": "3 O (1 at 1.62 to 1.63 and 2 at 1.92 to 1.97 Å) and 3 F at 1.90 to 2.08 Å [VO₃F₃ octahedron, uneven bonds, angles 81 to 98°]", "V3 and V4": "3 O (2 at 1.63 to 1.66 and 1 at 2.10 to 2.12 Å) and 3 F at 1.84 to 2.07 Å [VO₃F₃ octahedron, uneven bonds, angles 76 to 104°]", "V6": "3 O (1 at 1.63, 1 at 1.65 and 1 at 1.90 Å, the nearest two 103° apart) and 3 F (1 at 1.92, 1 at 2.03 and 1 at 2.17 Å) [VO₃F₃ octahedron, uneven bonds, angles 76 to 103°]", "O1, O2, O3, O4, O5, O6, O7, O8 and O9": "2 V (1 at 1.62 to 1.66 and 1 at 1.90 to 2.12 Å) (148 to 170° apart)", "F1, F2, F3, F4, F7 and F8": "2 V at 1.87 to 2.08 Å (144 to 167° apart)", "F5": "2 V at 1.84 and 2.17 Å (139° apart)", "F6 and F9": "2 V at 1.90 to 1.97 Å (139 to 141° apart)"}, "shortest_distances_of_other_pairs_Å": {"V–V": 3.47}, "lowest_mixture_of_other_formulas": [{"formula": "VOF2", "space_group": "Cc", "share_of_atoms": 0.5, "formation_energy_eV_per_atom": -2.88, "structure_is_from": "our own calculations"}, {"formula": "V2O3F4", "space_group": "C2/c", "share_of_atoms": 0.281, "formation_energy_eV_per_atom": -2.61, "structure_is_from": "our own calculations"}, {"formula": "V2O5", "space_group": "P4/n", "share_of_atoms": 0.219, "formation_energy_eV_per_atom": -2.296, "structure_is_from": "our own calculations"}], "energy_above_that_mixture_meV_per_atom": 16}, "notes_on_the_results": {"notes": ["DFT reaches this structure both by itself and after a learned potential has taken the relaxation's first steps. No distortion of lower symmetry was looked for, except any that an order of spins or orbitals brings, so the crystal may be unstable against one.", "Through its 3 O and 3 F, each V shares corners with 6 V (V–O/F–V 139 to 170°).", "The V₂O₅ in the mixture lies 11 meV per atom below a measured form, which is in space group Pmmn (COD 2020756).", "Another structure of this formula, one built by analogy in space group P-1, is large and not calculated here, and lies about 10 meV per atom below the crystal by learned potentials' estimate. The estimate rests on a structure that a learned potential relaxed, and DFT didn't.", "Another structure of this formula, one from the Materials Project in space group P1 too, lies 4 meV per atom below the crystal, which counts as a tie, and has nearly the same volume.", "Occupations of the d shells' natural orbitals, out of 1 for each spin, with U = 1 eV on V: V1, majority 0.95, 0.37, 0.32, 0.28, 0.21 and minority 0.30, 0.21, 0.20, 0.18, 0.09; V2, majority 0.91, 0.35, 0.31, 0.28, 0.21 and minority 0.31, 0.23, 0.22, 0.21, 0.08; V3, majority 0.37, 0.33, 0.31, 0.28, 0.27 and minority 0.37, 0.33, 0.29, 0.28, 0.25; V4, majority 0.39, 0.35, 0.34, 0.29, 0.26 and minority 0.36, 0.32, 0.28, 0.27, 0.23. Other sites are left out.", "The electrons with a U may settle in several states, and this is the lowest that a search found in this cell."]}, "run_times": {"relaxation_and_ground_state": ["The learned potential PET-OMat, first guess at the structure, which DFT may not use (24 atoms): 14 s on 4 vCPUs (AMD EPYC).", "r²SCAN+U single point, 51 runs (spin-polarised): from 10 s (24 atoms, 40 k-points, light settings) to 6.2 min (48 atoms, 96 k-points) on 16 vCPUs, summing to 33 min.", "r²SCAN+U single point (24 atoms, 40 k-points, light settings): 24 s on 4 vCPUs (AMD EPYC).", "r²SCAN+U search for the lowest filling of the orbitals, 2 runs (24 atoms, spin-polarised, light settings): 34 s (9 k-points) and 43 s (12 k-points) on 4 vCPUs (AMD EPYC).", "r²SCAN+U search for the lowest filling of the orbitals (48 atoms, 6 k-points, spin-polarised, light settings): 14 s on 16 vCPUs (AMD EPYC).", "r²SCAN+U relaxation, 4 runs (spin-polarised): from 41 s (24 atoms, 40 k-points, 9 steps) to 92 s (24 atoms, 72 k-points, 10 steps) on 16 vCPUs (AMD EPYC), summing to 4.2 min.", "r²SCAN+U single point with band energies, 2 runs (48 atoms, 96 k-points, spin-polarised): 2.0 min (bands at 51 k-points) and 3.0 min (bands at 80 k-points) on 16 vCPUs.", "Together these used 11 vCPU-hours."]}}